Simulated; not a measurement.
{"formula": "C5H5ClCuN2O3", "space_group": "C2/c", "property": "relaxed structure and formation energy", "method": {"name": "r²SCAN+rVV10", "program": "dft", "known_error": "On molecular and organic crystals with hydrogen in our tests, none with a Hubbard U, it put 14 formation energies 0.1 eV per atom below their measured enthalpies, and made volumes 5% too small, on average. Its competing phases and elements may have used any of our builds. Put on one zero, their energies agreed within 0.13 meV per atom in nine of ten, but about one magnetic run in fifty ended in another state."}, "notes": ["The hull is built from a list of measured and predicted phases of these elements, in the same method. Most of those were relaxed by a learned potential and then loosely by DFT, which in a few left the potential's cell as it was.", "In our tests the cohesive energies of 22 transition metals missed by 0.4 eV per atom on average, and a compound carries its elements' errors in proportion.", "The formation energy leaves out zero-point energy, which matters with so much hydrogen.", "An organic compound can lie far above the hull and still keep, since its bonds change only over high barriers.", "The groups are judged by their atoms' distances, and leave out bonds to metals.", "A label such as C1 counts that element's sites, in the structure's order.", "The formation energy is relative to fcc Cu, graphite, O₂ molecules, N₂ molecules, H₂ molecules and Cl₂ molecules.", "Our list of phases has no other structure of this formula, so none was compared.", "r²SCAN binds monovalent Cu in oxides too weakly against divalent Cu and the metal, by about 0.1 eV for each Cu atom in our test against measurement. So it makes Cu₂O unstable against CuO and Cu, though the real one is stable. r²SCAN binds monovalent Cu in halides too weakly against divalent Cu and the metal, by 0.3 to 0.5 eV for each Cu atom in our tests against measurement. So it makes the real CuCl, CuBr and CuI unstable, and halides with less Cu too stable.", "Without a U, the gap in r²SCAN+rVV10 of a compound with moments on an open d shell can be several times too narrow.", "r²SCAN+rVV10 can choose the wrong magnetic order, or give one to a crystal that really has none."], "caution": "Some of these results are doubtful; see the notes after them.", "values": {"formation_energy_eV_per_atom": -0.463, "energy_above_hull_meV_per_atom": 198, "cohesive_energy_eV_per_atom": 4.8, "band_gap_eV": 1.63, "gap_is_direct": false, "least_direct_gap_eV": 1.68, "density_g_per_cm3": 2.25, "volume_Å3_per_atom": 10.42, "magnetic_order": "antiferromagnetic", "kind_of_order_is_decided_in_this_method": false, "net_moment_μB_per_formula_unit": 0.0, "covalent_groups_of_non_metals_per_formula_unit": {"C5H3N2O2": 1, "H2O": 1}, "dimensions_of_bonding": 1, "is_polar": false, "nearest_neighbours_Å": {"O–H": 0.98, "C–H": 1.08, "C–O": 1.23, "C–N": 1.33, "Cu–N": 1.98, "Cu–Cl": 2.23}, "neighbours": {"Cu": "2 N at 1.98 Å, 2 O at 1.99 and 2.19 Å and 1 Cl at 2.23 Å [CuN₂O₂Cl square pyramid]", "C1, C2 and C4": "1 H at 1.08 to 1.09 Å, 1 N at 1.33 to 1.34 Å and 1 C at 1.39 Å (N–C–C 120 to 121°)", "C3": "1 N at 1.33 Å and 2 C at 1.39 and 1.50 Å", "C5": "2 O at 1.23 and 1.28 Å (126° apart) and 1 C at 1.50 Å", "O1": "1 C at 1.28 Å and 1 Cu at 1.99 Å (C–O–Cu 115°)", "O2": "1 C at 1.23 Å", "O3": "2 H at 0.98 Å (109° apart) and 1 Cu at 2.19 Å", "N1 and N2": "2 C at 1.33 to 1.34 Å (119° apart) and 1 Cu at 1.98 Å", "H1, H2 and H3": "1 C at 1.08 to 1.09 Å", "H4 and H5": "1 O at 0.98 Å, facing 1 O at 1.76 to 1.79 Å (O–H···O 164 to 174°)", "Cl": "1 Cu at 2.23 Å"}, "lowest_mixture_of_other_formulas": [{"formula": "NH4Cl", "space_group": "P-43m", "share_of_atoms": 0.353, "formation_energy_eV_per_atom": -0.706, "structure_is_from": "the Materials Project"}, {"formula": "C3H3O3N3", "space_group": "C2/c", "share_of_atoms": 0.235, "formation_energy_eV_per_atom": -0.711, "structure_is_from": "the Materials Project"}, {"formula": "CO2", "space_group": "Pa-3", "share_of_atoms": 0.176, "formation_energy_eV_per_atom": -1.384, "structure_is_from": "the Materials Project"}, {"formula": "C", "share_of_atoms": 0.176}, {"formula": "Cu", "share_of_atoms": 0.059}], "energy_above_that_mixture_meV_per_atom": 198}, "measured": ["Measured at an unlisted temperature: a = 18.843 Å, b = 6.204 Å, c = 13.413 Å and β = 105.53° (Nordell et al., Acta Crystallographica C, 2001; COD 2012374). The relaxed volume is 6.2% smaller. In the measured cell, the relaxed fractional coordinates put every atom within 0.28 Å of its measured place.", "Measured: volume 11.11 Å³/atom (293 K, diffraction)."], "structure": {"cell": {"a": 17.973, "b": 6.124, "c": 13.295, "beta": 104.48}, "sites": [["Cu", "8f", 0.1168, 0.0653, 0.1432], ["C", "8f", 0.0838, 0.2027, 0.9203], ["C", "8f", 0.0896, 0.1714, 0.8193], ["C", "8f", 0.1373, 0.1355, 0.4642], ["C", "8f", 0.1395, 0.1718, 0.3619], ["C", "8f", 0.1691, 0.2921, 0.5509], ["O", "8f", 0.1624, 0.2289, 0.64], ["O", "8f", 0.2002, 0.4622, 0.5327], ["O", "8f", 0.2321, 0.2052, 0.1719], ["N", "8f", 0.1087, 0.0494, 0.9919], ["N", "8f", 0.1165, 0.0166, 0.2907], ["H", "8f", 0.0598, 0.35, 0.9444], ["H", "8f", 0.0738, 0.299, 0.7611], ["H", "8f", 0.1609, 0.3241, 0.3385], ["H", "8f", 0.227, 0.3404, 0.131], ["H", "8f", 0.2333, 0.2683, 0.76], ["Cl", "8f", 0.0377, 0.3508, 0.1321]], "relaxed_in": "r²SCAN+rVV10", "before_relaxation": {"source": "a measured one from the Crystallography Open Database", "space_group": "C2/c", "cell": {"a": 18.843, "b": 6.204, "c": 13.413, "beta": 105.53}, "sites": [["Cu", "8f", 0.1156, 0.0682, 0.1425], ["C", "8f", 0.0852, 0.2076, 0.9179], ["C", "8f", 0.0904, 0.1744, 0.8183], ["C", "8f", 0.1376, 0.1234, 0.4642], ["C", "8f", 0.1395, 0.1612, 0.3633], ["C", "8f", 0.168, 0.2795, 0.5516], ["O", "8f", 0.1615, 0.2173, 0.6395], ["O", "8f", 0.1977, 0.4455, 0.534], ["O", "8f", 0.2232, 0.2284, 0.1784], ["N", "8f", 0.1098, 0.0583, 0.9908], ["N", "8f", 0.116, 0.0105, 0.2905], ["H", "8f", 0.0645, 0.3344, 0.9343], ["H", "8f", 0.0757, 0.2834, 0.7695], ["H", "8f", 0.1573, 0.2919, 0.346], ["H", "8f", 0.2185, 0.335, 0.145], ["H", "8f", 0.2433, 0.266, 0.7713], ["Cl", "8f", 0.0355, 0.3371, 0.1293]]}}, "notes_on_the_results": {"notes": ["DFT reaches this structure both by itself and after a learned potential has taken the relaxation's first steps. No distortion of lower symmetry was looked for, except any that an order of spins or orbitals brings, so the crystal may be unstable against one.", "Its volume ends 6% smaller than in the measured structure from which it began. The calculation leaves out thermal and zero-point expansion.", "The strongest bonds, judged by their lengths, form chains, and the shortest contact between those is O–H at 1.76 Å. Between atoms other than H it is O–O at 2.72 Å.", "The relaxed crystal is itself among the listed phases, and the Materials Project or the COD lists a sample in its space group.", "The magnetic order is undecided, since the lowest states are too close to rank with confidence.", "The gap depends on the order: in r²SCAN+rVV10 and on the same k-points, another state, with a net moment of 0.5 μB per formula unit, has a gap that is 0.06 eV narrower.", "The band gap is indirect, from Γ to the zone-boundary point k = (0.5, 0.5, 0). The least direct gap lies at the zone-boundary point k = (0.5, 0.5, 0). Here k is in the reciprocal axes of the conventional cell."]}, "run_times": {"relaxation_and_ground_state": ["The learned potential PET-MAD, first guess at the structure, which DFT may not use (68 atoms): 36 s on 4 vCPUs (AMD EPYC).", "r²SCAN+rVV10 single point, 15 runs: from 8 s (68 atoms, 16 k-points, light settings) to 33 s (136 atoms, 12 k-points, spin-polarised, light settings) on 16 vCPUs (AMD EPYC), summing to 5.0 min.", "r²SCAN+rVV10 relaxation, 5 runs (68 atoms, spin-polarised): from 40 s (12 k-points, 9 steps) to 2.1 min (60 k-points, 2 steps) on 16 vCPUs (AMD EPYC), summing to 5.2 min.", "r²SCAN+rVV10 single point with band energies, 2 runs (68 atoms, 60 k-points, spin-polarised): 1.7 min (bands at 48 k-points) and 2.0 min (bands at 56 k-points) on 16 vCPUs (AMD EPYC).", "Together these used 3.8 vCPU-hours."]}}